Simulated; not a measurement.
{"formula": "ScZr6Ti2", "space_group": "C2/c", "property": "magnetic ground state among collinear orders", "method": {"name": "r²SCAN", "program": "dft", "known_error": "On metals with no moment on V to Ni or in an f shell in our tests, it told rightly whether a magnet has a net moment or is an antiferromagnet in 4 of 7, gave moments to 7 of 18 that have no magnetic order, and made weak magnets' moments several times too large. Its competing phases and elements may have used any of our builds. Put on one zero, their energies agreed within 0.13 meV per atom in nine of ten, but about one magnetic run in fifty ended in another state."}, "notes": ["The moments are spins alone, and a site's is that within a sphere whose radius is about 0.4 of its atom's shortest bond.", "A label such as Zr2 counts that element's sites, in the structure's order."], "caution": "Some of these results are doubtful; see the notes after them.", "structure": {"cell": {"a": 10.945, "b": 12.974, "c": 5.879, "beta": 106.3}, "sites": [["Sc", "4e", 0, 0.103, 0.25], ["Zr", "8f", 0.0529, 0.3144, 0.0242], ["Zr", "8f", 0.1543, 0.0972, 0.8164], ["Zr", "8f", 0.2292, 0.3183, 0.6853], ["Ti", "8f", 0.1335, 0.4919, 0.3519]], "relaxed_in": "r²SCAN", "starting_structure": "a calculated one from the Alexandria database"}, "values": {"magnetic_order": "antiferromagnetic", "kind_of_order_is_decided_in_this_method": true, "net_moment_μB_per_formula_unit": 0.0, "site_moments_μB": {"Sc": [0.11, -0.11], "Zr2": [0.2, -0.2], "Zr3": [0.12, -0.12], "Ti": [0.52, -0.52]}, "list_of_orders": [{"order": "the ground state's order (spins opposed in all of the Ti–Zr2 pairs at 2.91 Å, all of the Ti–Ti pairs at 2.94 Å and none at 6.80 Å)", "energy_meV_per_magnetic_atom": -4.1}, {"order": "spins opposed in none of the Ti–Ti pairs at 2.94 Å and half at 6.80 Å (0.1 μB on Zr and 0.3 μB on Ti)", "energy_meV_per_magnetic_atom": -1.4}, {"order": "parallel spins (0.1 μB on Zr and 0.3 μB on Ti)", "energy_meV_per_magnetic_atom": 0}]}, "ground_state": {"method": "r²SCAN", "program": "dft", "energy_above_hull_meV_per_atom": 114}, "notes_on_the_results": {"notes": ["By their coarse meshes of k-points, the list's energies can be several meV off.", "Spins are parallel out to 2.83 Å, and opposed in all of the Ti–Ti pairs at 2.95 Å and in all at 3.80 Å. The spins form alternating (1 0 −1) layers, 2.8 Å apart. DFT often gives a metal weak moments that the real one lacks, so this one's may not be real.", "This is the lowest state found from 11 collinear starts. The list's distances and energies, per Ti, are from rougher runs with fewer k-points, on the structure relaxed from parallel spins. With the two compared states relaxed and with the full k-points, this state lies 6.6 meV per Ti below parallel spins. The list leaves out further states, from +1.3 up."]}}